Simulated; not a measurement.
{"formula": "La3HfBi5", "space_group": "P6_3/mcm", "property": "orbital make-up of the electronic states", "method": {"name": "r²SCAN+rVV10, with Löwdin's projections of the states", "program": "our DFT code", "known_error": "In our tests on 61 crystals, our DFT code and VASP agreed within 0.05 eV on a centre and 1 point on a share nine times in ten, but another choice of orbitals often changes a share by 10 to 60% of itself, and typically moves a centre by 0.1 eV, or by 0.3 for an early metal's d and 0.7 for a metal's p."}, "notes": ["Our DFT code projects the states on free atoms' orbitals, made orthogonal by Löwdin's method, and our own script averages over energy, so counts and shares are approximate.", "A shell's centre is the mean energy of the middle 80% of its filled states, over all its element's atoms, and its marks are the means around their 10% and 90% points. Its count includes its share of the bonds, so a formally empty shell has one too.", "Energies are from the Fermi level, and states are counted down to −12 eV, or −17 for La 5d, Hf 5d, Bi 6s and Bi 6p. A shell may have gaps between its marks, so its centre is a mean and needn't be a level. Weight in a distant band can pull a mark far out, and the centre too.", "Densities of states are of both spins, and are converged to about 5%, except beside narrow peaks and in dips. Those at the Fermi level are averaged over about 0.1 eV, so beside a steep edge they take in its tail.", "The rest of the states lies in shells that aren't named, such as most elements' outer s, or in no orbital, as between the atoms. Most metals' empty p shells aren't projected on, so their neighbours' counts and shares take in part of that weight.", "The d shell of La is wide enough to take in part of the neighbours' states, so its weight in the filled states and at the Fermi level can be too high.", "The f shell of La is empty in the free atom, so its count is mixed in from other states, and its weight in the filled states and at the Fermi level depends much on the projection.", "These states are calculated without spin–orbit coupling, which would split Bi 6p and Hf 5d."], "structure": {"cell": {"a": 9.812, "c": 6.507}, "sites": [["La", "6g", 0.3811, 0, 0.25], ["Hf", "2b", 0, 0, 0], ["Bi", "4d", "1/3", "2/3", 0], ["Bi", "6g", 0.7416, 0, 0.25]], "relaxed_in": "r²SCAN+rVV10", "starting_structure": "a measured one from the Crystallography Open Database"}, "values": {"filled_shells": {"La 5d": {"electrons_per_atom": 2.1, "centre_eV": null, "lower_mark_eV": null, "upper_mark_eV": -0.9}, "La 4f": {"electrons_per_atom": 0.2, "centre_eV": -1.38, "lower_mark_eV": -4.0, "upper_mark_eV": -0.3}, "Hf 5d": {"electrons_per_atom": 3.0, "centre_eV": -2.23, "lower_mark_eV": null, "upper_mark_eV": -0.7}, "Bi 6s": {"electrons_per_atom": 1.6, "centre_eV": -10.88, "lower_mark_eV": -11.6, "upper_mark_eV": -8.5}, "Bi 6p": {"electrons_per_atom": 3.5, "centre_eV": -2.45, "lower_mark_eV": -4.2, "upper_mark_eV": -0.8}}, "states_at_the_fermi_level_per_eV_per_atom": 0.34, "mean_states_per_eV_per_atom_in_ranges_from_the_fermi_level": {"−1.5 to 0 eV": 0.6, "−0.3 to 0 eV": 0.27, "0 to 0.3 eV": 0.39, "0 to 1.5 eV": 0.69}, "shares_at_the_fermi_level_percent": {"Bi 6p": 51, "La 5d": 22, "Hf 5d": 14, "La 4f": 8, "Bi 6s": 1, "the rest": 3}, "states_at_the_fermi_level_per_eV_per_atom_of_its_element": {"La 5d": 0.23, "La 4f": 0.08, "Hf 5d": 0.42, "Bi 6s": 0.009, "Bi 6p": 0.31}}, "ground_state": {"method": "r²SCAN+rVV10", "program": "our DFT code", "energy_above_hull_meV_per_atom": 0, "magnetic_order": "none"}, "notes_on_the_results": {"notes": ["Part of La 5d lies far down, among the s bands, which pull its lower mark down to −8.5 eV, and can pull its centre too, which comes out at −2.58 eV, so neither is given as a value.", "Part of Hf 5d lies far down, among the s bands, which pull its lower mark down to −6.8 eV, so that isn't given as a value.", "Within 1.5 eV of the Fermi level the density of states, per eV and atom and averaged over about 0.1 eV, is highest (1.56) at the upper end of that range. Within 1.5 eV of the Fermi level it is lowest (0.12) at +0.45 eV."]}, "run_times": {"this_property": ["Our DFT code, r²SCAN+rVV10 single point with density of states (18 atoms, 150 k-points, 640-point k-mesh for the density of states): 45 s on 16 vCPUs (AMD EPYC)."]}}